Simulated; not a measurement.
{"series": "Ions by the loss of NHMe from MH(NHMe)2, in the gas", "what_changes": "the central atom, M", "about": "These values are gathered from the members' own records, and the series may have further members that aren't given here. A pair of members is compared in the methods that have both. The methods disagree on it if two put it in opposite orders, each by more than any stated margin, and it's otherwise too close to tell if one is within that margin. Signs are counted likewise. A percentage is null where the mean size is within the margin. Agreement between methods doesn't show that they're right.", "quantities": [{"quantity": "the threshold at 0 K of dissociative attachment, with the electron on what is lost, in eV", "methods_and_checks": ["A threshold is the least energy that an electron has to bring for the parts at rest, with no barrier or resonance calculated, and a negative one means that the step gives out energy. Single points in PySCF, in a triple-zeta basis with diffuse functions (quadruple zeta for CCSD(T)), on ωB97X-D3(BJ) structures, with a shared spin–orbit shift and, unless the value is vertical, zero-point energy. A member may never have been made. Each ion has the lowest form that any start reached. Other isomers weren't searched for, and may lie lower. Thresholds of attachment aren't checked against measurements."], "members": [{"member": "e⁻ + ScH(NHMe)2 → ScH(NHMe) + NHMe⁻", "ωB97M-V": 3.68, "PBE0-D3(BJ)": 3.68, "r²SCAN-D4": 3.67, "B2GP-PLYP-D3(BJ)": 3.77, "CCSD(T)": 3.81}, {"member": "e⁻ + YH(NHMe)2 → YH(NHMe) + NHMe⁻", "ωB97M-V": 3.58, "PBE0-D3(BJ)": 3.49, "r²SCAN-D4": 3.47, "B2GP-PLYP-D3(BJ)": 3.56, "CCSD(T)": 3.54}, {"member": "e⁻ + LaH(NHMe)2 → LaH(NHMe) + NHMe⁻", "ωB97M-V": 3.46, "PBE0-D3(BJ)": 3.36, "r²SCAN-D4": 3.3, "B2GP-PLYP-D3(BJ)": 3.4, "CCSD(T)": 3.36}, {"member": "e⁻ + BH(NHMe)2 → BH(NHMe) + NHMe⁻", "ωB97M-V": 4.91, "PBE0-D3(BJ)": 4.82, "r²SCAN-D4": 4.64, "B2GP-PLYP-D3(BJ)": 4.83, "CCSD(T)": 4.8}, {"member": "e⁻ + PH(NHMe)2 → PH(NHMe) + NHMe⁻", "ωB97M-V": 2.77, "PBE0-D3(BJ)": 2.73, "r²SCAN-D4": 2.58, "B2GP-PLYP-D3(BJ)": 2.71, "CCSD(T)": 2.71}, {"member": "e⁻ + AsH(NHMe)2 → AsH(NHMe) + NHMe⁻", "ωB97M-V": 2.19, "PBE0-D3(BJ)": 2.2, "r²SCAN-D4": 2.08, "B2GP-PLYP-D3(BJ)": 2.21, "CCSD(T)": 2.21}, {"member": "e⁻ + SbH(NHMe)2 → SbH(NHMe) + NHMe⁻", "ωB97M-V": 2.04, "PBE0-D3(BJ)": 2.05, "r²SCAN-D4": 1.94, "B2GP-PLYP-D3(BJ)": 2.08, "CCSD(T)": 2.07}], "agreement": {"margin": 0.05, "all methods": {"on_each_member's_sign": {"agree": 7, "disagree": 0}, "on_each_pair's_order": {"agree": 21, "disagree": 0}}, "PBE0-D3(BJ) against ωB97M-V": {"on_each_member's_sign": {"agree": 7, "disagree": 0}, "on_each_pair's_order": {"agree": 21, "disagree": 0}, "mean_difference": -0.0429, "mean_absolute_difference_as_percent_of_the_mean_size": 1.5, "mean_absolute_difference_in_changes_between_members_as_percent_of_their_mean_size": 5.0}, "r²SCAN-D4 against ωB97M-V": {"on_each_member's_sign": {"agree": 7, "disagree": 0}, "on_each_pair's_order": {"agree": 21, "disagree": 0}, "mean_difference": -0.136, "mean_absolute_difference_as_percent_of_the_mean_size": 4.2, "mean_absolute_difference_in_changes_between_members_as_percent_of_their_mean_size": 8.1}, "B2GP-PLYP-D3(BJ) against ωB97M-V": {"on_each_member's_sign": {"agree": 7, "disagree": 0}, "on_each_pair's_order": {"agree": 21, "disagree": 0}, "mean_difference": -0.01, "mean_absolute_difference_as_percent_of_the_mean_size": 1.6, "mean_absolute_difference_in_changes_between_members_as_percent_of_their_mean_size": 6.4}, "CCSD(T) against ωB97M-V": {"on_each_member's_sign": {"agree": 7, "disagree": 0}, "on_each_pair's_order": {"agree": 21, "disagree": 0}, "mean_difference": -0.0186, "mean_absolute_difference_as_percent_of_the_mean_size": 2.2, "mean_absolute_difference_in_changes_between_members_as_percent_of_their_mean_size": 8.5}}}, {"quantity": "the threshold at 0 K of dissociative ionisation, in eV", "methods_and_checks": ["A threshold is the least energy that an electron has to bring for the parts at rest, with no barrier or resonance calculated, and a negative one means that the step gives out energy. Single points in PySCF, in a triple-zeta basis with diffuse functions (quadruple zeta for CCSD(T)), on ωB97X-D3(BJ) structures, with a shared spin–orbit shift and, unless the value is vertical, zero-point energy. A member may never have been made. Each ion has the lowest form that any start reached. Other isomers weren't searched for, and may lie lower. The check that follows covers only the members that are marked as within it. On 16 measured thresholds of dissociative ionisation (of halomethanes, three hydrides and three carbonyls), ωB97M-V is off by a mean of 0.25 eV (2.1%), which passes the limit of 3% that was set beforehand, as do its trends."], "members": [{"member": "e⁻ + ScH(NHMe)2 → ScH(NHMe)⁺ + NHMe + 2 e⁻", "ωB97M-V": 10.01, "PBE0-D3(BJ)": 9.91, "r²SCAN-D4": 9.81, "B2GP-PLYP-D3(BJ)": 10.12, "CCSD(T)": 10.26}, {"member": "e⁻ + YH(NHMe)2 → YH(NHMe)⁺ + NHMe + 2 e⁻", "ωB97M-V": 9.55, "PBE0-D3(BJ)": 9.4, "r²SCAN-D4": 9.32, "B2GP-PLYP-D3(BJ)": 9.56, "CCSD(T)": 9.66}, {"member": "e⁻ + BH(NHMe)2 → BH(NHMe)⁺ + NHMe + 2 e⁻", "ωB97M-V": 11.8, "PBE0-D3(BJ)": 11.85, "r²SCAN-D4": 11.71, "B2GP-PLYP-D3(BJ)": 11.77, "CCSD(T)": 11.86}, {"member": "e⁻ + PH(NHMe)2 → PH(NHMe)⁺ + NHMe + 2 e⁻", "ωB97M-V": 10.06, "PBE0-D3(BJ)": 10.09, "r²SCAN-D4": 9.94, "B2GP-PLYP-D3(BJ)": 10.01, "CCSD(T)": 10.07}, {"member": "e⁻ + AsH(NHMe)2 → AsH(NHMe)⁺ + NHMe + 2 e⁻", "ωB97M-V": 9.58, "PBE0-D3(BJ)": 9.56, "r²SCAN-D4": 9.43, "B2GP-PLYP-D3(BJ)": 9.52, "CCSD(T)": 9.59}, {"member": "e⁻ + SbH(NHMe)2 → SbH(NHMe)⁺ + NHMe + 2 e⁻", "ωB97M-V": 9.4, "PBE0-D3(BJ)": 9.3, "r²SCAN-D4": 9.18, "B2GP-PLYP-D3(BJ)": 9.29, "CCSD(T)": 9.37}], "agreement": {"margin": 0.05, "all methods": {"on_each_member's_sign": {"agree": 6, "disagree": 0}, "on_each_pair's_order": {"agree": 13, "disagree": 2}}, "PBE0-D3(BJ) against ωB97M-V": {"on_each_member's_sign": {"agree": 6, "disagree": 0}, "on_each_pair's_order": {"agree": 13, "disagree": 0, "too_close_to_tell": 2}, "mean_difference": -0.0483, "mean_absolute_difference_as_percent_of_the_mean_size": 0.7, "mean_absolute_difference_in_changes_between_members_as_percent_of_their_mean_size": 10.5}, "r²SCAN-D4 against ωB97M-V": {"on_each_member's_sign": {"agree": 6, "disagree": 0}, "on_each_pair's_order": {"agree": 13, "disagree": 0, "too_close_to_tell": 2}, "mean_difference": -0.168, "mean_absolute_difference_as_percent_of_the_mean_size": 1.7, "mean_absolute_difference_in_changes_between_members_as_percent_of_their_mean_size": 7.5}, "B2GP-PLYP-D3(BJ) against ωB97M-V": {"on_each_member's_sign": {"agree": 6, "disagree": 0}, "on_each_pair's_order": {"agree": 13, "disagree": 0, "too_close_to_tell": 2}, "mean_difference": -0.0217, "mean_absolute_difference_as_percent_of_the_mean_size": 0.6, "mean_absolute_difference_in_changes_between_members_as_percent_of_their_mean_size": 9.5}, "CCSD(T) against ωB97M-V": {"on_each_member's_sign": {"agree": 6, "disagree": 0}, "on_each_pair's_order": {"agree": 13, "disagree": 0, "too_close_to_tell": 2}, "mean_difference": 0.0683, "mean_absolute_difference_as_percent_of_the_mean_size": 0.8, "mean_absolute_difference_in_changes_between_members_as_percent_of_their_mean_size": 12.5}}}, {"quantity": "the threshold at 0 K of dissociative attachment, with the electron on what remains, in eV", "methods_and_checks": ["A threshold is the least energy that an electron has to bring for the parts at rest, with no barrier or resonance calculated, and a negative one means that the step gives out energy. Single points in PySCF, in a triple-zeta basis with diffuse functions (quadruple zeta for CCSD(T)), on ωB97X-D3(BJ) structures, with a shared spin–orbit shift and, unless the value is vertical, zero-point energy. A member may never have been made. Each ion has the lowest form that any start reached. Other isomers weren't searched for, and may lie lower. Thresholds of attachment aren't checked against measurements."], "members": [{"member": "e⁻ + ScH(NHMe)2 → ScH(NHMe)⁻ + NHMe", "note": "In the reference determinant of CCSD(T), ScH(NHMe)⁻ is a mixture of spins (⟨S²⟩ is 0.51, against 0.00 for a pure singlet), which makes CCSD(T) less sure.", "ωB97M-V": 3.45, "PBE0-D3(BJ)": 3.33, "r²SCAN-D4": 3.25, "B2GP-PLYP-D3(BJ)": 3.5, "CCSD(T)": 3.47}, {"member": "e⁻ + YH(NHMe)2 → YH(NHMe)⁻ + NHMe", "ωB97M-V": 3.2, "PBE0-D3(BJ)": 3.07, "r²SCAN-D4": 3.09, "B2GP-PLYP-D3(BJ)": 3.16, "CCSD(T)": 3.0}, {"member": "e⁻ + BH(NHMe)2 → BH(NHMe)⁻ + NHMe", "ωB97M-V": 5.31, "PBE0-D3(BJ)": 5.25, "r²SCAN-D4": 5.09, "B2GP-PLYP-D3(BJ)": 5.35, "CCSD(T)": 5.21}, {"member": "e⁻ + PH(NHMe)2 → PH(NHMe)⁻ + NHMe", "ωB97M-V": 2.51, "PBE0-D3(BJ)": 2.45, "r²SCAN-D4": 2.29, "B2GP-PLYP-D3(BJ)": 2.52, "CCSD(T)": 2.46}, {"member": "e⁻ + AsH(NHMe)2 → AsH(NHMe)⁻ + NHMe", "ωB97M-V": 1.73, "PBE0-D3(BJ)": 1.7, "r²SCAN-D4": 1.57, "B2GP-PLYP-D3(BJ)": 1.79, "CCSD(T)": 1.74}, {"member": "e⁻ + SbH(NHMe)2 → SbH(NHMe)⁻ + NHMe", "ωB97M-V": 1.33, "PBE0-D3(BJ)": 1.29, "r²SCAN-D4": 1.19, "B2GP-PLYP-D3(BJ)": 1.41, "CCSD(T)": 1.37}], "agreement": {"margin": 0.05, "all methods": {"on_each_member's_sign": {"agree": 6, "disagree": 0}, "on_each_pair's_order": {"agree": 15, "disagree": 0}}, "PBE0-D3(BJ) against ωB97M-V": {"on_each_member's_sign": {"agree": 6, "disagree": 0}, "on_each_pair's_order": {"agree": 15, "disagree": 0}, "mean_difference": -0.0733, "mean_absolute_difference_as_percent_of_the_mean_size": 2.5, "mean_absolute_difference_in_changes_between_members_as_percent_of_their_mean_size": 2.9}, "r²SCAN-D4 against ωB97M-V": {"on_each_member's_sign": {"agree": 6, "disagree": 0}, "on_each_pair's_order": {"agree": 15, "disagree": 0}, "mean_difference": -0.175, "mean_absolute_difference_as_percent_of_the_mean_size": 6.0, "mean_absolute_difference_in_changes_between_members_as_percent_of_their_mean_size": 3.2}, "B2GP-PLYP-D3(BJ) against ωB97M-V": {"on_each_member's_sign": {"agree": 6, "disagree": 0}, "on_each_pair's_order": {"agree": 15, "disagree": 0}, "mean_difference": 0.0333, "mean_absolute_difference_as_percent_of_the_mean_size": 1.6, "mean_absolute_difference_in_changes_between_members_as_percent_of_their_mean_size": 3.0}, "CCSD(T) against ωB97M-V": {"on_each_member's_sign": {"agree": 6, "disagree": 0}, "on_each_pair's_order": {"agree": 15, "disagree": 0}, "mean_difference": -0.0467, "mean_absolute_difference_as_percent_of_the_mean_size": 2.4, "mean_absolute_difference_in_changes_between_members_as_percent_of_their_mean_size": 6.3}}}]}